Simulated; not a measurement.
{"formula": "Hf5Al3", "space_group": "P6_3/mcm", "property": "core-level shift in X-ray photoemission", "of": {"line": "Al 2p", "reference": "aluminium, in space group 225"}, "method": {"name": "r²SCAN without spin–orbit coupling, with a core electron lifted to the Fermi level on one atom in a supercell of 96 atoms, and the valence electrons relaxed (ΔSCF). Our own script subtracts the reference crystal's result", "program": "VASP 6.6.1", "known_error": "Our only tests on magnets were ten lines of Fe, Co, Ni, NiO, Co₃Sn₂S₂, CuBi₂O₄ and VN (to which r²SCAN gives moments), of which divalent Cu's lay 1.5 eV below the measured one, and the others from 0.7 below to 0.4 above, while in ionic oxides without moments most lines were about 1 eV too high."}, "notes": ["A positive shift is a higher binding energy than the reference's. The initial-state part is from the level's depth in the ground state, and the screening part is positive where the hole is screened less well than in the reference. Satellites, vibrations and surfaces are left out.", "The level's depth is from the crystal's own cell, and the screening part from two runs of the supercell with the same settings, with the hole and without. There the hole's atom is a species of its own, and the others may have softer PAW files.", "The reference was calculated at its measured structure."], "caution": "The crystal's structure or ground state is in some doubt; see the notes after the results.", "structure": {"cell": {"a": 8.088, "c": 5.683}, "sites": [["Hf", "4d", "1/3", "2/3", 0], ["Hf", "6g", 0.239, 0, 0.25], ["Al", "6g", 0.6037, 0, 0.25]], "relaxed_in": "r²SCAN", "starting_structure": "a calculated one from the Materials Project"}, "values": {"binding_energy_from_the_fermi_level_eV": 70.85, "binding_energy_shift_eV": -1.85, "initial_state_part_eV": -2.01, "screening_part_eV": 0.16, "counted_from": "the Fermi level", "reference_counted_from": "the Fermi level"}, "ground_state": {"method": "r²SCAN", "program": "our DFT code", "energy_above_hull_meV_per_atom": 49, "magnetic_order": "ferromagnetic", "kind_of_order_is_decided_in_this_method": false}, "notes_on_the_results": {"notes": ["The spins were started in the crystal's ferromagnetic order. The reference, aluminium, is calculated with no moments allowed, so any shift includes what the moments themselves do.", "The remaining notes are on the crystal's structure and ground state.", "Learned potentials relaxed some other structures of this formula and put them higher, and DFT didn't calculate them, so one may still be lower.", "The magnetic order is undecided, since the lowest states are too close to rank with confidence. DFT often gives a metal weak moments that the real one lacks, so this one's may not be real."]}, "run_times": {"this_property": ["VASP, r²SCAN ground state with its core levels, 2 runs: 12 s (1 atom, 23×23×23 k-mesh) and 8.2 min (16 atoms, 324 k-points, spin-polarised) on 16 vCPUs.", "VASP, r²SCAN ΔSCF core-level binding energy from a ground state and a core-hole run, 2 runs: 77 s (27 atoms, 4×4×4 k-mesh) and 3.5 h (96 atoms, 3×3×3 k-mesh, spin-polarised) on 16 vCPUs.", "Together these used 59 vCPU-hours.", "Its runs, timed or not, include those on its reference."]}}